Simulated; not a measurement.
{"formula": "YFe2", "space_group": "Fd-3m", "property": "relaxed structure and ground state", "method": {"name": "revPBE+D3", "program": "dft", "in_general": "The crystal is relaxed with density functional theory in a plane-wave PAW code, using revPBE+D3, with spin. That is revPBE, a GGA functional, with the D3(BJ) correction for dispersion forces. DFT starts from a learned potential's guess (PET-MAD or PET-OMat) where that lies near the starting structure, and from the starting structure too where the guess goes far. A few collinear magnetic orders are tried wherever a moment survives, and the relaxation keeps the starting symmetry unless such an order lowers it. All this is at 0 K, for perfectly ordered crystals, without zero-point energy, spin–orbit coupling or a Hubbard U."}, "structure": {"origin_choice": 2, "cell": {"a": 7.16}, "sites": [["Y", "8a", 0.125, 0.125, 0.125], ["Fe", "16d", 0.5, 0.5, 0.5]], "relaxed_in": "revPBE+D3", "starting_structure": "a calculated one from the Materials Project", "before_relaxation": {"space_group": "Fd-3m", "origin_choice": 2, "cell": {"a": 7.349}, "sites": [["Y", "8a", 0.125, 0.125, 0.125], ["Fe", "16d", 0.5, 0.5, 0.5]]}}, "values": {"volume_Å3_per_atom": 15.29, "density_g_per_cm3": 7.26, "formation_energy_eV_per_atom": -0.102, "band_gap_eV": 0.0, "magnetic_order": "ferromagnetic", "net_spin_moment_μB_per_formula_unit": 2.96, "largest_atomic_spin_moment_μB": 1.84}, "notes_on_the_results": {"notes": ["Relaxed YFe₂: space group Fd-3m, 6 atoms in the primitive cell, 15.29 Å³ per atom, 7.26 g/cm³", "Neighbours: Y has 12 Fe at 2.97 Å and 4 Y at 3.10 Å. Fe has 6 Fe at 2.53 Å and 6 Y at 2.97 Å [icosahedron].", "Formation energy: −0.102 eV per atom, from hcp Y (space group P6_3/mmc) and ferromagnetic bcc Fe (space group Im-3m).", "Magnetism: ferromagnetic, with a net moment of 2.96 μB per formula unit (μ₀M = 0.751 T). The moments within atomic spheres, whose radii are about 0.4 of each atom's shortest bond and so grow with it, are Y −0.31, Fe 1.84 μB. The opposed moments on Y are too small to count in the order's name, and over 0.5 μB they would make it ferrimagnetic.", "This is the lowest state found from 12 collinear starts. On the structure relaxed from parallel spins, rougher runs with fewer k-points give the states these energies in meV per Fe, by the share of Fe–Fe pairs that are opposed: parallel, 0; 1/4 at 2.53 Å and half at 4.38 Å, +90; 1/3 at 2.53 Å and 2/3 at 4.38 Å, +112; 2/3 at 2.53 Å and 2/3 at 4.38 Å (1.4 μB on Fe), +175. With each relaxed and with the full k-points, the best other state lies 84 meV per Fe higher. The list leaves out further states, from +200 up.", "Band gap (revPBE+D3): none, so it is a metal. The density of states at the Fermi level, averaged over about 0.1 eV, is 0.99 per eV per atom. Its spin polarisation is 14%, in favour of the majority spin."]}, "run_times": {"this_calculation": ["revPBE+D3 single point, 7 runs (spin-polarised): from 3 s (6 atoms, 5×5×5 k-mesh) to 15 s (12 atoms, 216 k-points, light settings) on 4 vCPUs, summing to 53 s.", "revPBE+D3 relaxation (6 atoms, 432 k-points, spin-polarised, 6 steps): 6 s on 4 vCPUs (AMD EPYC).", "revPBE+D3 relaxation (12 atoms, 242 k-points, spin-polarised, 7 steps): 20 s on 16 vCPUs (Intel Xeon).", "revPBE+D3 single point, 12 runs: from 3 s (6 atoms, 7×7×7 k-mesh, light settings) to 30 s (12 atoms, 500 k-points, spin-polarised) on 4 vCPUs, summing to 2.8 min.", "revPBE+D3 single point with band energies (6 atoms, 1,024 k-points, bands at 96 k-points, spin-polarised): 10 s on 4 vCPUs (AMD EPYC).", "s-dftd3, D3 dispersion energies at several volumes (6 atoms): 1 s on 4 vCPUs (AMD EPYC).", "Together these used 21 vCPU-minutes."]}}